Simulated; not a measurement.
{"formula": "Ba2FeNbO6", "space_group": "P-3m1", "property": "magnetocrystalline anisotropy and orbital moments", "method": {"name": "r²SCAN with spin–orbit coupling, in the projected form, by second variation", "program": "dft", "known_error": "On insulators with first-row d³ or high-spin d⁵ ions in our tests, it missed the measured anisotropy by up to 0.35 meV per magnetic atom. On eight of those in the DFT code, second variation missed by up to 0.13 meV, which was half of that crystal's measured value, and gave the wrong sign for one with a tiny anisotropy. r²SCAN has no unique form for spins that can tilt. On 60 random magnets with small cells, in the DFT code but with older PAW data and coarser k-meshes, the spin–orbit part in its multicollinear form, which we trust less, differed from the projected form's by a median of 21%, and had the other sign for 6. In the projected form, second variation came within 10% of self-consistent runs for 56 of the 58 of those that had both."}, "notes": ["These values belong to the calculated collinear order, which may well not be the real one, and another order would have others.", "In the calculated order, spins are opposed in all of the Fe2–Fe2 pairs at 5.42 Å and in none of the Fe1–Fe1 pairs at 5.81 Å. An element's sites are numbered as they come in the structure. The real crystal's pattern can be another.", "The anisotropy is for 0 K, and includes the dipolar energy. We haven't tested the orbital moments against measurements.", "The remaining notes are on the crystal's structure and ground state.", "In our tests on oxides, the gap in r²SCAN with a U missed measured ones by 0.5 eV on average, and was about as often too wide as too narrow.", "r²SCAN+U can choose the wrong magnetic order, or give one to a crystal that really has none."], "caution": "Some of these results are doubtful; see the notes after them.", "values": {"anisotropy_constant_MJ_per_m3": -0.03, "anisotropy_energy_meV_per_magnetic_atom": -0.026, "easy_plane_at_right_angles_to": "c", "direction_is_clear_of_the_known_error": false, "spin_magnetisation_T": 0.14, "orbital_moments_μB": {"spins along c": {"Fe1": 0.015, "Fe2": 0.017}, "spins along a": {"Fe1": 0.015, "Fe2": 0.017}}}, "structure": {"cell": {"a": 5.809, "c": 14.207}, "sites": [["Ba", "2c", 0, 0, 0.2493], ["Ba", "2d", "1/3", "2/3", 0.0949], ["Ba", "2d", "1/3", "2/3", 0.3978], ["Fe", "1a", 0, 0, 0], ["Fe", "2d", "1/3", "2/3", 0.6498], ["Nb", "1b", 0, 0, 0.5], ["Nb", "2d", "1/3", "2/3", 0.844], ["O", "6i", 0.1625, 0.8375, 0.5804], ["O", "6i", 0.1674, 0.8326, 0.9181], ["O", "6i", 0.4854, 0.5146, 0.7519]], "relaxed_in": "r²SCAN+U (U = 2.5 eV on Fe)", "starting_structure": "a calculated one from the Alexandria database"}, "ground_state": {"method": "r²SCAN+U", "program": "dft", "energy_above_hull_meV_per_atom": 22, "magnetic_order": "ferrimagnetic", "kind_of_order_is_decided_in_this_method": false}, "notes_on_the_results": {"notes": ["Spin–orbit coupling is added to the collinear state by second variation. In r²SCAN the spin moments within atomic spheres are Fe1 3.97, Fe2 ±3.85, O1 ±0.12, O2 0.10, O3 ±0.12 μB. This calculation leaves out the U, so its moments and gap differ from the ground state's. Without spin–orbit coupling, and on a rough k-mesh, the gap is about 1.4 eV.", "The spins come out lying in the plane at right angles to c. Along c they cost 0.0255 meV per magnetic atom more, so K = −0.0296 MJ/m³. K is less than semilocal functionals usually miss by in an insulator, so which direction is easier isn't settled.", "In meV per magnetic atom, the energy along a less that along c is made of +0.019 from spin–orbit coupling in second variation and −0.044 from the dipolar fields between the atoms (without a sample's shape). Half the change in each element's spin–orbit energy is Ba +0.006, Fe +0.004, Nb +0.009, O +0.000. That splits what two elements cause together equally between them, and would add up to the first part if second order were exact.", "Orbital moments are means over a site's atoms, projected on orthogonalised (Löwdin) atomic orbitals, in second variation, and positive where parallel to the atom's spin.", "The anisotropy field 2|K|/M would be 0.53 T, but no field, magnetic hardness or energy product is given as a value, since K's sign isn't settled.", "The dipolar part is summed over the spin density of the run without spin–orbit coupling. It leaves out each atom's field on itself, taking an atom to be all the points that lie nearest to it.", "In its projected form, r²SCAN sees the spin density only along the direction that is being tested, so a tilt of the spins away from that direction has no exchange field.", "The finest k-mesh has 288 points, with a smearing of 0.05 eV. The directions are compared by their free energies at that smearing. The PAW data and the cutoff, of 594 eV, are the defaults of the DFT code.", "The remaining notes are on the crystal's structure and ground state.", "The crystal lies 22 meV per atom above another structure of this formula, one from the Materials Project in space group Fm-3m.", "The magnetic order is undecided, since the lowest states are too close to rank with confidence."]}, "run_times": {"this_property": ["r²SCAN single point (30 atoms, 36 k-points, spin-polarised): 28 s on 8 vCPUs (Intel Xeon).", "NumPy and SciPy, dipolar sum over the spin density: 30 s on 8 vCPUs (Intel Xeon).", "r²SCAN single point with force-theorem magnetic anisotropy, continued from the converged state, 2 runs (30 atoms, 36 k-points, spin-polarised): 58 s and 3.7 min (288-point k-mesh for the non-self-consistent bands) on 8 vCPUs (Intel Xeon).", "Together these used 45 vCPU-minutes."]}}